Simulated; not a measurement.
{"formula": "YPuO2Te", "space_group": "I4mm", "property": "magnetic ground state among collinear orders", "method": {"name": "r²SCAN", "program": "dft", "known_error": "On compounds of Ce, Yb and the actinides in our tests, it told rightly whether a magnet has a net moment or is an antiferromagnet in 29 of 41, and gave moments to 30 of 43 that have no magnetic order."}, "notes": ["The moments are spins alone, and a site's is that within a sphere whose radius is about 0.4 of its atom's shortest bond.", "The values with spin–orbit coupling rest on a further run, with no atom moved and the spins started along c. All the others leave it out. A small change in an actinide's spin doesn't show that the coupling matters little.", "A partly filled 5f shell has several states in r²SCAN, and a calculation can end in one that is up to 0.1 eV per atom above the lowest, with another gap and another ranking of the magnetic orders.", "The moments on plutonium are the spins alone, without the orbital moment, which opposes the spin and is usually as large or larger. The real moments on plutonium, and their order, may be quite different, or they may vanish. With five 5f electrons plutonium's real moment is about 1 μB at most, and with six it is zero, so a larger spin here doesn't mean a larger real moment.", "r²SCAN puts the filled 5f levels of plutonium too high and the empty ones too low, so the real gap may be much wider than r²SCAN's, as it was by 1.5 to 2 eV in our tests of three dioxides."], "caution": "Some of these results are doubtful; see the notes after them.", "values": {"magnetic_order": "ferromagnetic", "kind_of_order_is_decided_in_this_method": false, "net_moment_μB_per_formula_unit": 5.0, "magnetisation_T": 0.59, "site_moments_μB": {"Pu": 4.29, "Te": -0.03}, "with_spin_orbit": {"sizes_of_spin_moments_μB": {"Pu": 4.11}, "net_spin_moment_μB_per_formula_unit": 4.84}, "without_it_on_the_same_k_points": {"sizes_of_spin_moments_μB": {"Pu": 4.29}, "net_spin_moment_μB_per_formula_unit": 5.0}, "list_of_orders_from_another_structure_or_filling": [{"order": "spins opposed in 3/4 of the Pu–Pu pairs at 3.96 Å and half at 6.93 Å", "energy_meV_per_magnetic_atom": -153}, {"order": "spins opposed in half of the Pu–Pu pairs at 3.96 Å and half at 6.93 Å", "energy_meV_per_magnetic_atom": -152}, {"order": "spins opposed in all of the Pu–Pu pairs at 3.96 Å and half at 6.93 Å", "energy_meV_per_magnetic_atom": -119}, {"order": "parallel spins", "energy_meV_per_magnetic_atom": 0}]}, "structure": {"cell": {"a": 3.964, "c": 12.64}, "sites": [["Y", "2a", 0, 0, 0], ["Pu", "2a", 0, 0, 0.3191], ["O", "4b", 0, 0.5, 0.4152], ["Te", "2a", 0, 0, 0.6598]], "relaxed_in": "r²SCAN", "starting_structure": "a calculated one from the Alexandria database"}, "ground_state": {"method": "r²SCAN", "program": "dft", "energy_above_hull_meV_per_atom": 4}, "notes_on_the_results": {"notes": ["Opposed spins lay about as low or lower in the rougher runs, and that order may not have been relaxed in the structure by which parallel spins then gained, so the kind of order isn't decided.", "By their coarse meshes of k-points, the list's energies can be several meV off.", "This is the lowest state found from five collinear starts. The list's distances and energies, per Pu, are from rougher runs with fewer k-points, on the structure to which parallel spins first relaxed. With the two compared states relaxed and with the full k-points, the best other state (spins opposed in half of the pairs at 3.96 Å and half at 6.93 Å) lies 14.1 meV per Pu higher. The list leaves out further states, from +2.8 up.", "Parallel spins gain 191 meV per Pu by a distortion that changes the crystal's symmetry, to which an opposed order led. Much of that gain may come from another filling of the f orbitals, and not from the atoms' moves.", "A distortion to a lower symmetry strains the crystal by up to 0.5% and shifts atoms by up to 0.06 Å, which is averaged out in the structure that is given. Before that averaging, Pu has 4 O (1 at 2.28, 2 at 2.32 and 1 at 2.37 Å).", "Another order, which lay 2.8 meV per Pu above parallel spins in the rougher runs, has no final run on this state's structure. So their lead may be smaller.", "The list is from before parallel spins gained 191 meV per Pu, so its differences hold much of that gain, and aren't couplings of the spins."]}}